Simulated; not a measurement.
{"formula": "Ba2RhAuGe", "space_group": "P4/nmm", "property": "orbital make-up of the electronic states", "method": {"name": "r²SCAN, with Löwdin's projections of the states", "program": "our DFT code", "known_error": "In our tests on 61 crystals, our DFT code and VASP agreed within 0.05 eV on a centre and 1 point on a share nine times in ten, but another choice of orbitals often changes a share by 10 to 60% of itself, and typically moves a centre by 0.1 eV, or by 0.3 for an early metal's d and 0.7 for a metal's p."}, "notes": ["Our DFT code projects the states on free atoms' orbitals, made orthogonal by Löwdin's method, and our own script averages over energy, so counts and shares are approximate.", "A shell's centre is the mean energy of the middle 80% of its filled states, over all its element's atoms, and its marks are the means around their 10% and 90% points. Its count includes its share of the bonds, so a formally empty shell has one too.", "Energies are from the Fermi level, and states are counted down to −12 eV, or −17 for Ba 5p, Ge 4s and Ge 4p. A shell may have gaps between its marks, so its centre is a mean and needn't be a level. Weight in a distant band can pull a mark far out, and the centre too.", "Densities of states are of both spins, and are converged to about 5%, except beside narrow peaks and in dips. Those at the Fermi level are averaged over about 0.1 eV, so beside a steep edge they take in its tail.", "The rest of the states lies in shells that aren't named, such as most elements' outer s, or in no orbital, as between the atoms. Most metals' empty p shells aren't projected on, so their neighbours' counts and shares take in part of that weight.", "The empty d shell of Ba is projected on for the shares, and not for the counts.", "The d shell of Ba is wide enough to take in part of the neighbours' states, so its weight at the Fermi level can be too high.", "These states are calculated without spin–orbit coupling, which would split Au 5d and Ba 5p."], "values": {"filled_shells": {"Ba 5p": {"electrons_per_atom": 6.0, "centre_eV": -14.22, "lower_mark_eV": -14.5, "upper_mark_eV": -14.0}, "Rh 4d": {"electrons_per_atom": 8.4, "centre_eV": -2.9, "lower_mark_eV": -4.6, "upper_mark_eV": -1.5}, "Au 5d": {"electrons_per_atom": 9.8, "centre_eV": -4.98, "lower_mark_eV": -5.2, "upper_mark_eV": -4.8}, "Ge 4s": {"electrons_per_atom": 1.6, "centre_eV": -8.89, "lower_mark_eV": -9.8, "upper_mark_eV": -4.2}, "Ge 4p": {"electrons_per_atom": 3.1, "centre_eV": -3.04, "lower_mark_eV": -5.0, "upper_mark_eV": -0.9}}, "states_at_the_fermi_level_per_eV_per_atom": 0.73, "mean_states_per_eV_per_atom_in_ranges_from_the_fermi_level": {"−1.5 to 0 eV": 0.42, "−0.3 to 0 eV": 0.52, "0 to 0.3 eV": 0.97, "0 to 1.5 eV": 0.92}, "shares_at_the_fermi_level_percent": {"Ba 5d": 38, "Rh 4d": 25, "Ge 4p": 12, "Ge 4s": 1, "Au 5d": 1, "the rest": 24}, "states_at_the_fermi_level_per_eV_per_atom_of_its_element": {"Ba 5d": 0.68, "Rh 4d": 0.91, "Au 5d": 0.022, "Ge 4s": 0.032, "Ge 4p": 0.42}}, "structure": {"origin_choice": 2, "cell": {"a": 4.404, "c": 16.1}, "sites": [["Ba", "2c", 0.25, 0.25, 0.1681], ["Ba", "2c", 0.25, 0.25, 0.5937], ["Rh", "2a", 0.75, 0.25, 0], ["Au", "2c", 0.25, 0.25, 0.3812], ["Ge", "2c", 0.25, 0.25, 0.9265]], "relaxed_in": "r²SCAN", "starting_structure": "a calculated one from the Alexandria database"}, "ground_state": {"method": "r²SCAN", "program": "our DFT code", "energy_above_hull_meV_per_atom": 64, "magnetic_order": "none"}, "notes_on_the_results": {"notes": ["Within 1.5 eV of the Fermi level the density of states, per eV and atom and averaged over about 0.1 eV, is highest (1.28) at +1.35 eV. Within 1.5 eV of the Fermi level it is lowest (0.28) at −0.70 eV."]}, "run_times": {"this_property": ["Our DFT code, r²SCAN single point with density of states, 2 runs (10 atoms, 192 k-points, 900-point k-mesh for the density of states): 16 s each on 16 vCPUs (AMD EPYC).", "Of these, the runs added for the analysis of the shells (methods run: r²SCAN) used 4.3 vCPU-minutes.", "Of these, the runs added for the analysis of the Fermi level (methods run: r²SCAN) used 4.3 vCPU-minutes.", "A calculation may also rest on runs that weren't added for it."]}}